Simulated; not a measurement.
{"formula": "LaSc2Fe", "space_group": "P4/mmm", "property": "plasma frequency and Fermi velocity", "method": {"name": "r²SCAN", "program": "The DFT code and BoltzTraP2 26.3.1", "known_error": "In our tests on 28 metals, its plasma frequencies missed the measured ones by 13% in the median and were mostly too high, most of all in the magnets Fe and FeSn, at 1.7 and 2.6 times the measured."}, "notes": ["BoltzTraP2 interpolated the bands from 528 irreducible k-points. The sums over the Fermi surface are at 300 K, without spin–orbit coupling. The plasma frequency is Drude's, unscreened. All electrons are taken to have one mean free path λ, which isn't calculated. Correlations that make electrons heavier are left out.", "These are the figures of the magnetic order that is given, and can change much with that order.", "The remaining notes are on the crystal's structure and ground state.", "r²SCAN puts the magnetic metals Cr, Fe and Co too low in energy beside many of their compounds, so one that has been made can seem unstable, most of all where that element is among its competing phases.", "r²SCAN can give a metal moments that are too large, or that the real one lacks, and can choose the wrong order."], "caution": "The crystal's structure or ground state is in some doubt; see the notes after the results.", "values": {"plasma_frequency_eV": 4.21, "rms_fermi_velocity_1e5_m_per_s": 3.63, "resistivity_times_mean_free_path_1e-16_ohm_m2": 11.3, "lowest_plasma_frequency_eV": 2.54, "highest_plasma_frequency_eV": 4.83, "resistivity_times_mean_free_path_along_best_axis_1e-16_ohm_m2": 8.82, "resistivity_times_mean_free_path_along_worst_axis_1e-16_ohm_m2": 26.5, "spin_polarisation_of_current_percent": 21}, "structure": {"cell": {"a": 3.28, "c": 8.788}, "sites": [["La", "1a", 0, 0, 0], ["Sc", "2h", 0.5, 0.5, 0.3274], ["Fe", "1b", 0, 0, 0.5]], "relaxed_in": "r²SCAN", "starting_structure": "a calculated one from the Alexandria database"}, "ground_state": {"method": "r²SCAN", "program": "dft", "energy_above_hull_meV_per_atom": 141, "magnetic_order": "ferromagnetic", "kind_of_order_is_decided_in_this_method": false}, "notes_on_the_results": {"notes": ["The plasma frequency is 4.83 eV in the ab plane and 2.54 along c, with a root mean square of 4.21.", "The resistivity times λ is 8.82 × 10⁻¹⁶ Ω m² in the ab plane and 26.5 along c, with a harmonic mean of 11.3.", "The mean plasma frequency is 3.28 eV for the majority spin and 2.64 eV for the minority spin, which add in squares. In these sums the two spins have 0.43 and 0.79 states per eV and atom, with root-mean-square velocities of 4.78 and 2.82 × 10⁵ m/s. With one relaxation time, the current's spin polarisation is 21%, in favour of the majority spin.", "The remaining notes are on the crystal's structure and ground state.", "The magnetic order is undecided, since the lowest states are too close to rank with confidence."]}, "run_times": {"this_property": ["r²SCAN single point with band energies, 5 runs (4 atoms, 2,312 k-points, spin-polarised): from 14 s (bands at 90 k-points) to 20 s (bands at 320 k-points) on 16 vCPUs (AMD EPYC), summing to 82 s.", "BoltzTraP2, band interpolation and Boltzmann transport, 3 runs (4 atoms, 10 bands): from 6 s (90 irreducible k-points) to 9 s (528 irreducible k-points) on 4 vCPUs (AMD EPYC), summing to 21 s.", "Together these used 23 vCPU-minutes."]}}